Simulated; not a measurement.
{"formula": "Sr3PtP4", "space_group": "Immm", "property": "orbital make-up of the electronic states", "method": {"name": "r²SCAN, with Löwdin's projections of the states", "program": "our DFT code", "known_error": "In our tests on 61 crystals, our DFT code and VASP agreed within 0.05 eV on a centre and 1 point on a share nine times in ten, but another choice of orbitals often changes a share by 10 to 60% of itself, and typically moves a centre by 0.1 eV, or by 0.3 for an early metal's d and 0.7 for a metal's p."}, "notes": ["Our DFT code projects the states on free atoms' orbitals, made orthogonal by Löwdin's method, and our own script averages over energy, so counts and shares are approximate.", "A shell's centre is the mean energy of the middle 80% of its filled states, over all its element's atoms, and its marks are the means around their 10% and 90% points. Its count includes its share of the bonds, so a formally empty shell has one too.", "Energies are from the Fermi level, and states are counted down to −12 eV, or −17 for P 3p. A shell may have gaps between its marks, so its centre is a mean and needn't be a level. Weight in a distant band can pull a mark far out, and the centre too.", "Densities of states are of both spins, and are converged to about 5%, except beside narrow peaks and in dips. Those at the Fermi level are averaged over about 0.1 eV, so beside a steep edge they take in its tail.", "The rest of the states lies in shells that aren't named, such as most elements' outer s, or in no orbital, as between the atoms. Most metals' empty p shells aren't projected on, so their neighbours' counts and shares take in part of that weight.", "The empty d shell of Sr is projected on for the shares, and not for the counts.", "The d shell of Sr is wide enough to take in part of the neighbours' states, so its weight at the Fermi level can be too high.", "These states are calculated without spin–orbit coupling, which would split Pt 5d."], "structure": {"cell": {"a": 4.704, "b": 5.466, "c": 15.168}, "sites": [["Sr", "2a", 0, 0, 0], ["Sr", "4j", 0.5, 0, 0.3105], ["Pt", "2c", 0.5, 0.5, 0], ["P", "8l", 0, 0.2945, 0.3819]], "relaxed_in": "r²SCAN", "starting_structure": "a calculated one from the Alexandria database"}, "values": {"filled_shells": {"Pt 5d": {"electrons_per_atom": 8.9, "centre_eV": -4.04, "lower_mark_eV": -6.2, "upper_mark_eV": -2.2}, "P 3p": {"electrons_per_atom": 4.2, "centre_eV": -3.48, "lower_mark_eV": -6.9, "upper_mark_eV": -1.1}}, "states_at_the_fermi_level_per_eV_per_atom": 0.18, "mean_states_per_eV_per_atom_in_ranges_from_the_fermi_level": {"−1.5 to 0 eV": 0.28, "−0.3 to 0 eV": 0.17, "0 to 0.3 eV": 0.22, "0 to 1.5 eV": 0.33}, "shares_at_the_fermi_level_percent": {"P 3p": 46, "Sr 4d": 26, "Pt 5d": 16, "the rest": 12}, "states_at_the_fermi_level_per_eV_per_atom_of_its_element": {"Sr 4d": 0.12, "Pt 5d": 0.22, "P 3p": 0.16}}, "ground_state": {"method": "r²SCAN", "program": "our DFT code", "energy_above_hull_meV_per_atom": 48, "magnetic_order": "none"}, "notes_on_the_results": {"notes": ["Within 1.5 eV of the Fermi level the density of states, per eV and atom and averaged over about 0.1 eV, is highest (0.48) at +1.30 eV. Within 1.5 eV of the Fermi level it is lowest (0.15) at −0.10 eV."]}, "run_times": {"this_property": ["Our DFT code, r²SCAN single point with density of states, 2 runs (8 atoms, 8×8×8 k-mesh, 15×15×15 k-mesh for the density of states): 24 to 27 s each on 16 vCPUs (AMD EPYC).", "Of these, the runs added for the analysis of the shells (methods run: r²SCAN) used 6.4 vCPU-minutes.", "Of these, the runs added for the analysis of the Fermi level (methods run: r²SCAN) used 7.2 vCPU-minutes.", "A calculation may also rest on runs that weren't added for it."]}}